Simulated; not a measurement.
{"formula": "BaSrAs2", "space_group": "P-62m", "property": "spin–orbit splittings at the band edges", "method": {"name": "r²SCAN with spin–orbit coupling", "program": "dft", "known_error": "In our tests on 11 semiconductors with no atom heavier than tellurium, r²SCAN's split-off energies were typically 5% under the measured ones (in Carrier and Wei, arXiv:cond-mat/0403409), while its gaps are usually too narrow, and its spin splittings have had only one test against measurement (Sakano et al., arXiv:1205.3005)."}, "notes": ["The bands, and so the gap, were made self-consistent with spin–orbit coupling, with no atom moved."], "caution": "The crystal's structure or ground state is in some doubt; see the notes after the results.", "structure": {"cell": {"a": 8.446, "c": 6.439}, "sites": [["Ba", "3f", 0.3595, 0, 0], ["Sr", "3g", 0.6901, 0, 0.5], ["As", "2e", 0, 0, 0.1976], ["As", "4h", "1/3", "2/3", 0.3052]], "relaxed_in": "r²SCAN+rVV10", "starting_structure": "a calculated one from the Open Quantum Materials Database"}, "values": {"r²SCAN_gap_without_the_coupling_eV": 0.59, "r²SCAN_gap_with_the_coupling_eV": 0.51, "valence_top_at": "Γ", "conduction_bottom_at": "A", "valence_spin_splitting_meV": 0, "valence_spin_splitting_coefficient_α_eV_Å": "under 0.05", "conduction_spin_splitting_meV": 0, "conduction_spin_splitting_coefficient_α_eV_Å": "under 0.05"}, "ground_state": {"method": "r²SCAN+rVV10", "program": "dft", "energy_above_hull_meV_per_atom": 3, "magnetic_order": "none"}, "notes_on_the_results": {"notes": ["Without the coupling, neither edge is a threefold level that lies clear of the other bands, so no split-off energy is given.", "Spins at the valence edge: the band's two branches lie within 1 meV of each other. Near Γ they have no splitting that is linear in k, or one with a coefficient under 0.05 eV Å. The fit gives about 0.047, which is too small to be resolved here.", "Spins at the conduction edge: the band's two branches lie within 1 meV of each other. Near A they have no splitting that is linear in k, or one with a coefficient under 0.05 eV Å.", "The remaining notes are on the crystal's structure and ground state.", "At its size, the gap in r²SCAN+rVV10 is typically 20 to 40% too narrow, by our tests, and can be under half the real one."]}, "run_times": {"this_property": ["r²SCAN single point, 2 runs (12 atoms): 16 s (36 k-points) and 22 s (150 k-points) on 4 vCPUs (AMD EPYC).", "r²SCAN single point with band energies (12 atoms, 80 k-points, bands at 64 k-points): 20 s on 16 vCPUs (AMD EPYC).", "r²SCAN single point with band energies, 2 runs (12 atoms, 80 k-points): 17 s (bands at 6 k-points) and 45 s (bands at 13 k-points) on 4 vCPUs (AMD EPYC).", "r²SCAN+SOC single point with band energies (12 atoms, 80 k-points, with a search for the band edges over many further k-points): 54 s on 16 vCPUs (AMD EPYC).", "Together these used 26 vCPU-minutes."]}}